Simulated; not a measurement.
{"material": "amorphous Si₅₄B₂₈Ca₁₈ oxide", "family": "silicate glasses and oxynitrides", "design": {"base": "Si", "second": "B", "second_percent": 28, "third": "Ca", "third_percent": 18, "fourth": null, "fourth_percent": 0, "nitrogen": 0}, "nominal_atomic_percent": {"B": 10.45, "Ca": 6.72, "O": 62.69, "Si": 20.15}, "method": "One cell of this glass, which learned potentials quenched from the melt and DFT then relaxed. One cell's values scatter about the glass's. Springs kept the hot anions from pairing. So fast a quench leaves more disorder than a real glass has, and the composition may really crystallise or unmix. VASP then calculated the cells in r²SCAN+rVV10 at one k-point, without spin. A cell counts as relaxed if no force is over 0.15 eV/Å. A learned potential proposes how the ions follow a strain or a field, and directions in which it slides are pinned. That can leave one cell's modulus a fifth too high. The moduli are Voigt's averages, an upper bound. Neighbours are counted within 1.32 times the cation's usual distance to its three nearest anions, and their means are over the cations. The mean bond length averages each kind of bond's median. The formation energy is from the elements' crystals and molecules, whose runs had their own cutoff and k-meshes, with no correction. The electrons' responses are plain r²SCAN's. The spectrum is of independent electrons on a finer mesh, with the empty bands raised by HSE06's shift. Tauc's line is fitted where α is 30,000 to 200,000 per cm, and no gap is given where it ends well below the cells' lowest transitions. The index is at 633 nm, from ε∞ in a finite field, with that spectrum's dispersion.", "check_against_measurements": {"summary": "Against measurements on dense films and bulk glasses of oxides and oxynitrides, this method's mean error, and its root-mean-square error in a change, were: density 1% low and 5% (45 cases); Young's modulus 18% low and 21% (29 cases); index 1% high and 3% (34 cases); dielectric constant κ 3% low and 37% (76 cases); Tauc gap 13% low and 23% (31 cases, and 1 with no value). Over amorphous materials of all sorts, they were 1% high and 2% for 50 bond lengths, and 1% high and 13% for 53 coordination numbers. No formation energy or thermal conductivity was compared.", "properties": {"density": {"bar": "met", "least_change_taken_as_resolved": "12%"}, "Young's modulus": {"bar": "missed, with an error in a change of 21% (23% among films), against a bar of 11% and 64% for predicting no change", "least_change_taken_as_resolved": "26%"}, "refractive index": {"bar": "missed, with an error in a change of 4.1% among films, against a bar of 3.5% and 19% for predicting no change", "least_change_taken_as_resolved": "7%"}, "dielectric constant κ": {"bar": "missed, with an error in a change of 37% (45% among films), against a bar of 15% and 90% for predicting no change", "least_change_taken_as_resolved": "57%"}, "Tauc gap": {"bar": "missed, with an error in a change of 23%, against a bar of 9% and 39% for predicting no change", "least_change_taken_as_resolved": "26%"}, "mean bond length": {"bar": "missed, with an error in a change of 2.7% among films, against a bar of 2% and 22% for predicting no change", "least_change_taken_as_resolved": "4%"}, "mean coordination number": {"bar": "missed, with an error in a change of 13% (15% among films), against a bar of 10% and 69% for predicting no change", "least_change_taken_as_resolved": "17%"}}}, "atoms_in_the_cell": {"B": 12, "Ca": 7, "O": 65, "Si": 20}, "density_g_per_cm3": 2.46, "youngs_modulus_gpa": 60.168, "mean_coordination": 4.128, "mean_bond_length_angstrom": 1.79, "formation_energy_ev_per_atom": -2.933, "static_dielectric_constant": 5.528, "refractive_index": 1.551, "tauc_gap_ev": 7.147, "bulk_modulus_gpa": 43.387, "shear_modulus_gpa": 23.709, "electronic_dielectric_constant": 2.376, "hse06_gap_between_levels_at_gamma_ev": 5.702, "failures": [], "structure_from_the_learned_potential": {"cubic_cell_side_angstrom": 11.067, "positions_angstrom": {"B": [[0.24, 2.466, 10.913], [5.051, 7.204, 5.018], [8.069, 9.969, 4.131], [5.763, 9.29, 3.83], [4.393, 4.859, 9.592], [5.731, 10.755, 7.477], [0.837, 1.229, 4.821], [1.291, 1.255, 7.244], [9.526, 3.199, 6.608], [4.453, 1.742, 3.649], [8.99, 3.995, 3.137], [9.433, 2.175, 1.421]], "Ca": [[3.887, 2.767, 0.644], [3.588, 8.49, 7.863], [1.346, 7.109, 4.547], [4.465, 2.127, 7.198], [9.065, 9.919, 0.688], [6.669, 0.86, 1.453], [3.914, 4.587, 4.433]], "O": [[0.245, 0.019, 4.713], [4.398, 9.442, 10.08], [2.677, 10.351, 0.888], [4.613, 1.354, 2.463], [4.264, 2.214, 4.793], [6.044, 2.474, 0.11], [2.199, 8.51, 2.63], [1.754, 7.738, 6.712], [4.45, 10.575, 7.183], [8.239, 8.007, 0.59], [8.35, 6.215, 9.458], [4.717, 4.281, 6.55], [8.021, 8.118, 7.638], [8.736, 0.701, 8.44], [10.869, 8.506, 3.943], [3.955, 5.143, 10.918], [10.492, 4.952, 9.967], [6.508, 0.653, 6.751], [10.301, 8.355, 6.573], [1.565, 2.857, 10.69], [8.898, 1.062, 0.946], [6.782, 10.2, 0.068], [4.774, 9.29, 2.875], [0.342, 10.421, 2.211], [6.285, 7.888, 9.54], [0.685, 8.744, 0.342], [9.665, 3.727, 7.856], [5.738, 8.466, 4.892], [10.702, 1.861, 9.844], [0.129, 0.637, 7.59], [1.615, 1.47, 5.948], [9.095, 10.385, 3.319], [10.69, 2.674, 1.021], [6.399, 10.241, 8.548], [8.836, 5.518, 0.952], [10.864, 6.012, 7.442], [8.473, 2.339, 6.401], [3.798, 7.156, 4.11], [1.534, 4.786, 4.512], [10.471, 10.315, 9.764], [8.196, 3.688, 10.261], [0.733, 2.238, 3.908], [10.468, 3.481, 5.685], [2.188, 1.729, 8.173], [1.233, 4.08, 8.334], [7.959, 4.593, 3.832], [8.443, 6.763, 5.398], [8.283, 9.44, 5.351], [4.054, 7.136, 1.457], [5.795, 4.556, 9.557], [5.926, 6.089, 4.605], [0.402, 7.986, 8.966], [3.731, 0.995, 10.287], [6.313, 6.024, 0.979], [6.691, 2.391, 8.529], [6.566, 6.016, 7.566], [3.674, 3.531, 9.213], [10.29, 4.412, 3.315], [4.535, 6.974, 6.344], [4.096, 5.9, 8.611], [6.805, 10.178, 3.599], [2.044, 9.987, 9.45], [7.737, 7.042, 2.932], [8.706, 2.883, 2.39], [4.401, 4.541, 2.26]], "Si": [[0.657, 9.256, 9.87], [7.758, 6.724, 1.326], [3.282, 10.586, 10.44], [2.152, 3.049, 9.152], [4.743, 5.673, 1.174], [3.766, 8.028, 2.728], [10.833, 4.725, 8.398], [0.305, 3.781, 4.35], [6.661, 3.261, 9.95], [7.518, 6.111, 4.23], [6.054, 9.465, 9.941], [8.943, 5.102, 10.463], [7.649, 1.516, 7.553], [1.49, 9.502, 1.544], [5.009, 5.67, 7.268], [8.745, 8.137, 6.204], [10.685, 10.025, 3.651], [0.341, 7.539, 7.41], [10.256, 0.642, 8.915], [7.283, 7.034, 8.589]]}}, "structure_relaxed_by_dft": {"cubic_cell_side_angstrom": 11.074, "positions_angstrom": {"B": [[0.225, 2.468, 10.92], [5.055, 7.219, 5.032], [8.071, 9.993, 4.146], [5.764, 9.309, 3.838], [4.403, 4.857, 9.606], [5.721, 10.761, 7.475], [0.859, 1.22, 4.818], [1.301, 1.245, 7.245], [9.541, 3.189, 6.596], [4.425, 1.747, 3.649], [8.997, 3.992, 3.148], [9.425, 2.172, 1.426]], "Ca": [[3.884, 2.769, 0.648], [3.584, 8.511, 7.854], [1.325, 7.101, 4.536], [4.46, 2.13, 7.184], [9.071, 9.924, 0.693], [6.675, 0.874, 1.466], [3.915, 4.599, 4.455]], "O": [[0.251, 0.015, 4.71], [4.403, 9.457, 10.098], [2.675, 10.369, 0.88], [4.602, 1.357, 2.466], [4.235, 2.232, 4.79], [6.041, 2.47, 0.106], [2.203, 8.522, 2.625], [1.763, 7.739, 6.701], [4.435, 10.587, 7.179], [8.226, 8.019, 0.589], [8.366, 6.22, 9.47], [4.72, 4.293, 6.568], [8.046, 8.133, 7.657], [8.736, 0.7, 8.434], [10.869, 8.51, 3.919], [3.974, 5.118, 10.945], [10.503, 4.939, 9.975], [6.502, 0.657, 6.754], [10.318, 8.354, 6.562], [1.554, 2.852, 10.695], [8.898, 1.051, 0.953], [6.793, 10.221, 0.07], [4.782, 9.288, 2.872], [0.343, 10.437, 2.205], [6.292, 7.901, 9.548], [0.693, 8.753, 0.333], [9.677, 3.731, 7.844], [5.739, 8.487, 4.907], [10.695, 1.858, 9.851], [0.13, 0.641, 7.596], [1.641, 1.447, 5.948], [9.101, 10.407, 3.336], [10.678, 2.683, 1.021], [6.386, 10.255, 8.554], [8.852, 5.533, 0.961], [10.886, 6.012, 7.453], [8.477, 2.337, 6.394], [3.796, 7.166, 4.121], [1.548, 4.781, 4.516], [10.479, 10.323, 9.763], [8.205, 3.693, 10.282], [0.77, 2.232, 3.901], [10.498, 3.44, 5.678], [2.198, 1.72, 8.176], [1.231, 4.056, 8.336], [7.973, 4.606, 3.844], [8.445, 6.772, 5.411], [8.282, 9.45, 5.363], [4.052, 7.124, 1.466], [5.808, 4.557, 9.558], [5.928, 6.101, 4.614], [0.403, 8.0, 8.958], [3.715, 1.011, 10.279], [6.322, 6.017, 0.993], [6.705, 2.395, 8.533], [6.573, 6.035, 7.577], [3.68, 3.535, 9.219], [10.301, 4.401, 3.323], [4.541, 6.99, 6.361], [4.101, 5.914, 8.634], [6.804, 10.207, 3.614], [2.049, 10.0, 9.449], [7.744, 7.052, 2.94], [8.697, 2.879, 2.399], [4.415, 4.534, 2.287]], "Si": [[0.659, 9.266, 9.868], [7.761, 6.731, 1.334], [3.283, 10.601, 10.442], [2.163, 3.036, 9.16], [4.754, 5.662, 1.193], [3.765, 8.029, 2.731], [10.845, 4.719, 8.403], [0.321, 3.77, 4.347], [6.672, 3.261, 9.956], [7.522, 6.12, 4.24], [6.061, 9.477, 9.952], [8.957, 5.107, 10.479], [7.651, 1.519, 7.547], [1.491, 9.515, 1.54], [5.014, 5.685, 7.287], [8.753, 8.15, 6.213], [10.694, 10.036, 3.646], [0.35, 7.539, 7.405], [10.256, 0.643, 8.915], [7.3, 7.046, 8.604]]}}, "run_times": ["melt and quench on the learned potential PET-MAD-S 1.6 (with VASP's single points, to correct its pressure), 6 runs (97 to 104 atoms): 5,890 to 6,641 s each on 4 vCPUs (AMD EPYC).", "r²SCAN+rVV10 relaxation in VASP, 6 runs (97 to 104 atoms): 266 to 995 s each on 16 vCPUs (AMD EPYC, Intel Xeon).", "r²SCAN response to a field in VASP, 4 runs (97 to 104 atoms): 1,309 to 2,704 s each on 16 vCPUs (AMD EPYC, Intel Xeon).", "r²SCAN+rVV10 force constants in VASP, 4 runs (97 to 104 atoms): 604 to 1,273 s each on 16 vCPUs (AMD EPYC).", "r²SCAN+rVV10 elastic constants in VASP, 6 runs (97 to 104 atoms): 771 to 1,602 s each on 16 vCPUs (AMD EPYC, Intel Xeon).", "HSE06 levels in VASP, 4 runs (97 to 104 atoms): 116 to 199 s each on 16 vCPUs (AMD EPYC).", "r²SCAN optical spectrum in VASP, 4 runs (97 to 104 atoms): 458 to 947 s each on 16 vCPUs (AMD EPYC, Intel Xeon).", "r²SCAN response to a field in VASP (again, by damped steps, as the Born charges had missed their sum rule) (104 atoms): 3,139 s on 16 vCPUs (AMD EPYC)."]}